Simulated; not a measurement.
{"formula": "La2Pd5Zn12", "space_group": "R-3m", "property": "electric field gradients and quadrupole couplings", "method": {"name": "r²SCAN", "program": "our DFT code", "known_error": "In our tests on 74 crystals, 83 quadrupole couplings of various elements lay typically 10% from the measured ones, and within 25% four times in five, though small ones can be far off."}, "notes": ["The gradients are for atoms at rest. Vzz is the tensor's principal value of largest size. A coupling is the size of eQVzz/h, for the isotope's tabulated quadrupole moment Q (Stone, IAEA, INDC(NDS)-0833, 2021). A site's number counts its element's sites in the structure's order."], "caution": "Some of these results are doubtful; see the notes after them.", "values": {"sites": {"La": {"Vzz_1e21_V_per_m2": 0.43, "asymmetry": 0.0, "Vzz_axis": "along c (towards a neighbouring Pd)", "isotope": "139La", "quadrupole_coupling_size_MHz": 2.15, "highest_NQR_line_MHz": 0.46}, "Pd1": {"Vzz_1e21_V_per_m2": 8.71, "asymmetry": 0.0, "isotope": "105Pd", "quadrupole_coupling_size_MHz": 139, "highest_NQR_line_MHz": 41.7}, "Pd2": {"Vzz_1e21_V_per_m2": -4.03, "asymmetry": 0.41, "isotope": "105Pd", "quadrupole_coupling_size_MHz": 64.3, "highest_NQR_line_MHz": 18.7}, "Zn1": {"Vzz_1e21_V_per_m2": -5.55, "asymmetry": 0.22, "isotope": "67Zn", "quadrupole_coupling_size_MHz": 16.4, "highest_NQR_line_MHz": 4.87}, "Zn2": {"Vzz_1e21_V_per_m2": 2.6, "asymmetry": 0.61, "isotope": "67Zn", "quadrupole_coupling_size_MHz": 7.68, "highest_NQR_line_MHz": 2.17}}}, "structure": {"cell": {"a": 9.19, "c": 13.017}, "sites": [["La", "6c", 0, 0, 0.3342], ["Pd", "6c", 0, 0, 0.1057], ["Pd", "9d", 0.5, 0, 0.5], ["Zn", "18f", 0.2829, 0, 0], ["Zn", "18h", 0.1655, 0.8345, 0.1782]], "relaxed_in": "r²SCAN", "starting_structure": "a calculated one from the Alexandria database"}, "ground_state": {"method": "r²SCAN", "program": "our DFT code", "energy_above_hull_meV_per_atom": 60, "magnetic_order": "none"}, "notes_on_the_results": {"notes": ["At La, a coarser mesh of k-points changes the gradient by 6%.", "The gradient at Pd1 and Pd2 is what is left of large parts that cancel. In our repeats of gradients over 0.3 × 10²¹ V/m² that passed our other checks, our DFT code's and VASP's sizes differed by over a quarter at 3 of 36 sites of Pd and 12 of 55 of Pt.", "At Pd1, Pd2, Zn1 and Zn2, a coarser mesh of k-points may change the gradient by up to a quarter, or by 0.04 × 10²¹ V/m² where it is small."]}, "run_times": {"this_property": ["Our DFT code, r²SCAN single point with electric field gradients, 2 runs (19 atoms): 25 s (400 k-points) and 45 s (720 k-points) on 16 vCPUs (Intel Xeon)."]}}